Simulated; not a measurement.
{"formula": "Ti2Co3", "space_group": "I4/mmm", "property": "magnetocrystalline anisotropy and orbital moments", "method": {"name": "r²SCAN with spin–orbit coupling, in the projected form, by second variation, summed by tetrahedra", "program": "dft", "known_error": "On 20 ferromagnetic metals in our tests, given their measured structures and orders, it had the measured easy direction for 16 and the anisotropy constant within a factor of two for 10, but another order can reverse its sign. r²SCAN has no unique form for spins that can tilt. On 60 random magnets with small cells, in the DFT code but with smearing, older PAW data and coarser k-meshes, the spin–orbit part in its multicollinear form, which we trust less, differed from the projected form's by a median of 21%, and had the other sign for 6. In the projected form, second variation came within 10% of self-consistent runs for 56 of the 58 of those that had both."}, "notes": ["The anisotropy is for 0 K, and includes the dipolar energy. We haven't tested the orbital moments against measurements.", "An element's sites are numbered as they come in the structure.", "The remaining notes are on the crystal's structure and ground state.", "r²SCAN puts the magnetic metals Cr, Fe and Co too low in energy beside many of their compounds, so one that has been made can seem unstable, most of all where that element is among its competing phases.", "r²SCAN can give a metal moments that are too large, or that the real one lacks, and can choose the wrong order."], "structure": {"cell": {"a": 2.984, "c": 14.466}, "sites": [["Ti", "4e", 0, 0, 0.3963], ["Co", "2a", 0, 0, 0], ["Co", "4e", 0, 0, 0.2024]], "relaxed_in": "r²SCAN", "starting_structure": "a calculated one from the Open Quantum Materials Database"}, "values": {"anisotropy_constant_MJ_per_m3": -0.78, "anisotropy_energy_meV_per_magnetic_atom": -0.1, "easy_plane_at_right_angles_to": "c", "direction_is_clear_of_the_k_point_error": true, "field_that_turns_it_out_of_the_plane_T": 3.4, "spin_magnetisation_T": 0.57, "orbital_moments_μB": {"spins along c": {"Ti": -0.013, "Co1": 0.041, "Co2": 0.056}, "spins along [110]": {"Ti": -0.017, "Co1": 0.042, "Co2": 0.059}}}, "ground_state": {"method": "r²SCAN", "program": "dft", "energy_above_hull_meV_per_atom": 14, "magnetic_order": "ferromagnetic"}, "notes_on_the_results": {"notes": ["Spin–orbit coupling is added to the collinear state by second variation. In r²SCAN the spin moments within atomic spheres are Ti −0.39, Co1 1.35, Co2 1.65 μB. The magnetic atoms are taken to be those of Co1 and Co2.", "The spins lie in the plane at right angles to c. Along c they cost 0.104 meV per magnetic atom more, so K = −0.78 MJ/m³, to within about 0.01 from the k-points and how they are summed.", "In meV per magnetic atom, the energy along [110] less that along c is made of −0.092 from spin–orbit coupling in second variation with smearing, +0.000 from removing the smearing and −0.012 from the dipolar fields between the atoms (without a sample's shape). Half the change in each element's spin–orbit energy is Ti −0.007, Co −0.083. That splits what two elements cause together equally between them, and would add up to the first part if second order were exact.", "Orbital moments are means over a site's atoms, projected on orthogonalised (Löwdin) atomic orbitals, in second variation, and positive where parallel to the atom's spin.", "It counts as an easy plane, so no magnetic hardness is given.", "The dipolar part is summed over the spin density of the run without spin–orbit coupling. It leaves out each atom's field on itself, taking an atom to be all the points that lie nearest to it. With touching spheres as the atoms, it would be −0.011 meV per magnetic atom, in place of −0.012.", "In its projected form, r²SCAN sees the spin density only along the direction that is being tested, so a tilt of the spins away from that direction has no exchange field.", "The finest k-mesh has 2,592 points. The directions' energies are summed on it by tetrahedra, which have no smearing but converge more slowly with the k-mesh. The density, the spin and orbital moments and the elements' shares have a Gaussian smearing of 0.1 eV. The PAW data and the cutoff, of 561 eV, are the defaults of the DFT code.", "The remaining notes are on the crystal's structure and ground state.", "The crystal's relaxation began in space group Cmcm with 10 atoms in the primitive cell, and ended within 0.03 Å of the higher symmetry of space group I4/mmm."]}, "run_times": {"this_property": ["r²SCAN single point (10 atoms, 324 k-points, spin-polarised): 35 s on 4 vCPUs (Intel Xeon).", "NumPy and SciPy, dipolar sum over the spin density: 5 s on 4 vCPUs (Intel Xeon).", "r²SCAN single point with force-theorem magnetic anisotropy, continued from the converged state (10 atoms, 324 k-points, 2,592-point k-mesh for the non-self-consistent bands, spin-polarised): 6.3 min on 4 vCPUs (Intel Xeon).", "Together these used 28 vCPU-minutes."]}}